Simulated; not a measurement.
{"formula": "KAuCl3", "space_group": "P2_1/c", "property": "Bader charges", "method": {"name": "r²SCAN+rVV10, with Bader's analysis of the density", "program": "our DFT code", "known_error": "In our tests on over 100 crystals, our DFT code's and VASP's mean charges of an element differed by 0.01 e in the median, and by about 0.3 e at most, in perchlorates, where our DFT code's match a calculation with all the electrons."}, "notes": ["Sites are numbered by element in the order of the structure's list, and are given only where an element's atoms differ by 0.05 e or more.", "A Bader charge is not an oxidation state: in a salt it's usually smaller, and in an alloy it also counts how the atoms share the space.", "Our own script averages the atoms' charges, and gives any maximum of the density on a bond between two like atoms of a non-metal or metalloid to those atoms.", "The values leave out spin–orbit coupling."], "caution": "The crystal's structure or ground state is in some doubt; see the notes after the results.", "values": {"mean_charges_e": {"K": 0.88, "Au": 0.61, "Cl": -0.5}, "charges_of_unlike_sites_e": {"Au1": 0.47, "Au2": 0.76, "Cl1": -0.48, "Cl2": -0.55, "Cl3": -0.46}, "mean_basin_volumes_Å3": {"K": 21.1, "Au": 21.5, "Cl": 29.8}}, "structure": {"cell": {"a": 6.353, "b": 8.32, "c": 11.927, "beta": 121.58}, "sites": [["K", "4e", 0.2015, 0.1201, 0.7524], ["Au", "2a", 0, 0, 0], ["Au", "2d", 0.5, 0, 0.5], ["Cl", "4e", 0.1631, 0.1537, 0.463], ["Cl", "4e", 0.2592, 0.6506, 0.4601], ["Cl", "4e", 0.337, 0.5071, 0.7715]], "relaxed_in": "r²SCAN+rVV10", "starting_structure": "a calculated one from the Open Quantum Materials Database"}, "ground_state": {"method": "r²SCAN+rVV10", "program": "our DFT code", "energy_above_hull_meV_per_atom": 2, "magnetic_order": "none"}, "notes_on_the_results": {"notes": ["The remaining notes are on the crystal's structure and ground state.", "Only estimates put some other structures of this formula higher, so one may still be lower. They rest partly on a stored DFT result in VASP's r²SCAN, shifted by a fit to the scale of our DFT code's r²SCAN+rVV10, and partly on structures that a learned potential relaxed, and DFT didn't.", "In our tests on compounds of Rh, Ir, Pd, Pt or Au with oxygen or a halogen, so narrow a gap in r²SCAN+rVV10 was typically 45 to 65% narrower than HSE06's, which may itself be too wide."]}, "run_times": {"this_property": ["Our DFT code, r²SCAN+rVV10 single point with Bader charges (20 atoms, 72 k-points): 15 s on 16 vCPUs (Intel Xeon)."]}}